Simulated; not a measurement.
{"formula": "NbCo4Au", "space_group": "F-43m", "property": "band gap", "method": {"name": "HSE06, without phonons or spin–orbit coupling", "program": "dft", "known_error": "In our tests HSE06 closed several narrow gaps, of up to 0.3 eV, and an optical one of 0.75 eV. A zero can also be false where the real crystal has a lower symmetry."}, "notes": ["The remaining notes are on the crystal's structure and ground state.", "r²SCAN puts the magnetic metals Cr, Fe and Co too low in energy beside many of their compounds, so one that has been made can seem unstable, most of all where that element is among its competing phases.", "r²SCAN can give a metal moments that are too large, or that the real one lacks, and can choose the wrong order."], "values": {"band_gap_eV": 0.0}, "structure": {"cell": {"a": 6.759}, "sites": [["Nb", "4a", 0, 0, 0], ["Co", "16e", 0.6257, 0.6257, 0.6257], ["Au", "4c", 0.25, 0.25, 0.25]], "relaxed_in": "r²SCAN", "starting_structure": "a calculated one from the Alexandria database"}, "ground_state": {"method": "r²SCAN", "program": "dft", "energy_above_hull_meV_per_atom": 22, "band_gap_eV": 0.0, "band_gap_with_spin_orbit_eV": 0.0, "magnetic_order": "ferrimagnetic"}, "notes_on_the_results": {"notes": ["Neither spin has a gap at the Fermi level in HSE06."]}, "run_times": {"this_property": ["HSE06 single point with band energies (6 atoms, 6×6×6 k-mesh, bands at 9 k-points, spin-polarised): 3.3 min on 16 vCPUs (AMD EPYC).", "HSE06 single point (6 atoms, 6×6×6 k-mesh, spin-polarised): 1.7 min on 16 vCPUs (AMD EPYC).", "Together these used 81 vCPU-minutes."]}}